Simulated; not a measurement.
{"formula": "Zr3Sn2Se8", "space_group": "C2/m", "property": "point defect", "of": {"defect": "V on Zr's site", "site": ["Zr", "4h", 0, 0.2623, 0.5]}, "method": {"name": "HSE06 supercell at one k-point, with the atoms held where r²SCAN+rVV10 left them after a search in PBEsol, and corrected for its size", "program": "VASP 6.6.1, with our DFT code for the band gap and the permittivities, our DFT code for the step to the valence-band top, and pydefect 0.10.1 for the correction", "known_error": "Twelve levels of V to Ni in five semiconductors, none an oxide or halide, lay 0.2 eV too near the valence band on average and up to 0.75. Any check of this hybrid's levels against measurement, here or in the notes, used r²SCAN's step from the supercell's highest filled level to the valence-band top. None was repeated with the hybrid's own step, which is used here. That step is calculated in our DFT code, and is taken to be the same in VASP."}, "notes": ["Charges from +1 to −3 were calculated, in a supercell of 52 atoms whose images lie 10.2 Å apart. There, at one mean-value k-point, away from Γ, VASP relaxed 29 defect structures with PBEsol, and then, with r²SCAN+rVV10, the best at each charge that the defect held. A relaxation stops, often at its first step in the second functional, once it is predicted to gain under 4 meV more in the first or 8 meV in the second, and that gain is counted. One that runs out of steps may have up to 50 meV left. The size correction (after Kumagai and Oba) uses a static permittivity of 35 to 97 by axis. Of two sites it is on the one that is lowest at a charge of +1, by 0.03 eV in PBEsol. Its other charges were started only there, and on another site its levels may differ.", "Where V has a partly filled d or f shell, its levels are less sure, since its structures and spins come from semilocal functionals, and a hybrid too can misplace such a shell.", "Only the nearest neighbours are listed, so longer bonds may be left out."], "caution": "Some of these results are doubtful; see the notes after them.", "structure": {"cell": {"a": 14.494, "b": 7.68, "c": 6.749, "beta": 107.25}, "sites": [["Zr", "2a", 0, 0, 0], ["Zr", "4h", 0, 0.2623, 0.5], ["Sn", "4i", 0.2513, 0, 0.8341], ["Se", "4i", 0.1093, 0, 0.3982], ["Se", "4i", 0.3835, 0, 0.5614], ["Se", "8j", 0.1119, 0.2426, 0.9013]], "relaxed_in": "r²SCAN+rVV10", "starting_structure": "a calculated one from the Alexandria database"}, "values": {"host_band_gap_eV": 0.9, "stable_charges": [0, -1, -2], "further_charges_may_be_stable": true, "transition_levels": [{"charges": "0/-1", "above_valence_band_eV": null, "below_conduction_band_eV": null}, {"charges": "-1/-2", "above_valence_band_eV": 0.53, "below_conduction_band_eV": 0.37}]}, "ground_state": {"method": "r²SCAN+rVV10", "program": "our DFT code", "energy_above_hull_meV_per_atom": 82, "magnetic_order": "none"}, "notes_on_the_results": {"notes": ["VASP then ran HSE06 on five of the defect's structures and on the perfect cell, with the atoms held. Those are the states that were stable in r²SCAN or might become so, with any other spin that lay lowest in PBEsol but that neither of the two could hold, and the hybrid hasn't tested any other charge. The valence-band top is the perfect cell's highest level, moved by HSE06's own step from its k-point to the true top, and the gap of 0.9 eV is HSE06's by our DFT code. These values leave out spin–orbit coupling, which hardly changes the ground state's gap. The step from the perfect cell's highest filled level to the valence-band top is 0.50 eV, by two HSE06 runs in our DFT code on r²SCAN+rVV10's structures: the perfect supercell at its one k-point, and the crystal's own cell on a k-mesh. Having only one k-point shifts that level, usually downwards through the exact exchange, and counting the step from it cancels that error.", "As the Fermi level rises through the gap, the defect's charge goes from 0 to −1, then −2. (0/−1) isn't settled: at a charge of 0, a further hole may well be held like the one before it, but this method can't show by how much. (−1/−2) lies 0.53 eV above the valence-band top and 0.37 eV below the conduction-band bottom. It isn't known whether the defect can turn positive.", "Counting from the valence-band top, the study from r²SCAN+rVV10's energies, in the same gap, has (0/−1) at 0.08 eV; (−1/−2) at 0.50 eV.", "At a charge of −1, with two unpaired electrons and 90% of the atoms' spin on one V, it has 6 Se at 2.48 to 2.67 Å, where Zr had 6 Se at 2.60 to 2.77 Å. At a charge of −2, with three unpaired electrons and 92% of the atoms' spin on one V, it has 6 Se at 2.62 to 2.67 Å, where Zr had 6 Se at 2.60 to 2.77 Å.", "In HSE06 some of the charge is in a band at a charge of −3, so that state is left out.", "These further numbers aren't settled. By HSE06's own states, at +1, 0, −1, −2 and −3, (0/−1) lies 0.20 eV inside the valence band.", "The remaining notes are on the crystal's structure and ground state.", "At its size, the gap in r²SCAN+rVV10 is typically 20 to 40% too narrow, by our tests, and can be under half the real one."]}, "run_times": {"this_property": ["Our DFT code, r²SCAN single point, 2 runs (13 atoms): 13 s (30 k-points) and 20 s (120 k-points) on 4 vCPUs (Intel Xeon).", "Our DFT code, r²SCAN single point with band energies, 2 runs (13 atoms, 72 k-points): 12 s (bands at 37 k-points) and 16 s (bands at 117 k-points) on 16 vCPUs (AMD EPYC).", "Our DFT code, r²SCAN single point with band energies, 2 runs (13 atoms): 17 s (60 k-points, bands at 4 k-points) and 19 s (72 k-points, bands at 17 k-points) on 4 vCPUs.", "Our DFT code, HSE06 single point with band energies (13 atoms, 48 k-points, bands at 3 k-points): 7.1 min on 16 vCPUs (Intel Xeon).", "Our DFT code, r²SCAN DFPT Γ-point phonons, permittivity and Born charges with their ground state (13 atoms, 72 k-points, 252-point k-mesh for the density and further k-points of its own for the field's response): 5.4 min on 16 vCPUs (Intel Xeon).", "pydefect, finite-size charge corrections, 34 runs: 2 to 4 s each on 4 vCPUs, summing to 80 s.", "Our DFT code, HSE06 single point of the perfect supercell for the step to the valence-band top (52 atoms, 1 k-point): 15 s on 16 vCPUs (Intel Xeon).", "Our DFT code, HSE06 single point with band edges for the step to the valence-band top (13 atoms, 64 k-points): 18 s on 16 vCPUs (Intel Xeon).", "Its runs, timed or not, include those on the perfect crystal, and the semilocal search for the defect's structures."]}}